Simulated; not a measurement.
{"formula": "LaMoAsO", "space_group": "P4/nmm", "property": "surface energy and work function", "of": {"face": "(1 0 1)", "termination": "La, with MoO at 0.49 Å beneath it as cut"}, "method": {"name": "r²SCAN on a slab", "program": "dft", "known_error": "In our r²SCAN tests, work functions were 0.2 eV too low on average and up to 0.7 (37 faces of 16 crystals), and five elements' mean surface energies within 21% of measurement; compounds' are untested."}, "notes": ["The surface stress is rough: in our test on one face of a metal, it went from 0.8 to 1.9 N/m with the mesh and the thickness.", "The cut breaks 9.8 La–As (3.34 Å), 4.9 La–O (2.36 Å), 4.9 Mo–As (2.60 Å) and 4.9 Mo–Mo (2.81 Å) bonds per nm², for the two new faces together.", "The slab is bare and stoichiometric. A learned potential (PET-OMat) chose its cut and starting positions, from which r²SCAN relaxed it. A reconstruction may have been missed, and no other thickness was tried."], "structure": {"origin_choice": 2, "cell": {"a": 3.974, "c": 9.513}, "sites": [["La", "2c", 0.25, 0.25, 0.3666], ["Mo", "2a", 0.75, 0.25, 0], ["As", "2c", 0.25, 0.25, 0.824], ["O", "2b", 0.75, 0.25, 0.5]], "relaxed_in": "r²SCAN", "starting_structure": "a calculated one from the Open Quantum Materials Database", "slab": {"atoms": 48, "thickness_A": 11.0, "surface_cell": {"a": 7.95, "b": 10.31, "gamma": 90.0}}}, "values": {"surface_energy_J_per_m2": 1.35, "work_function_eV": 2.45, "tensile_surface_stress_averaged_over_directions_N_per_m": -1.3, "outer_atoms_move_out_from_slab_middle_A": {"La": -0.02}}, "ground_state": {"method": "r²SCAN", "program": "dft", "energy_above_hull_meV_per_atom": 0, "magnetic_order": "none"}, "run_times": {"this_property": ["The learned potential PET-OMat, first guess at the structure, which DFT may not use (8 atoms): 7 s on 4 vCPUs (Intel Xeon).", "The learned potential PET-OMat, screening and relaxations of candidate slabs, 3 runs (at most 96 atoms): from 32 s (1 face) to 2.8 min (12 faces) on 16 vCPUs, summing to 3.9 min.", "r²SCAN relaxation in a fixed cell, 3 runs (cell with vacuum): from 24 s (16 atoms, 100 k-points, 5 steps) to 3.1 min (48 atoms, 20 k-points, 7 steps) on 16 vCPUs (AMD EPYC), summing to 4.2 min.", "r²SCAN single point, 4 runs: from 16 s (16 atoms, 196 k-points, cell with vacuum) to 2.0 min (48 atoms, 42 k-points, cell with vacuum) on 16 vCPUs (AMD EPYC), summing to 3.6 min.", "r²SCAN single point, 2 runs (8 atoms): 24 s (1,372 k-points) and 69 s (1,540 k-points) on 4 vCPUs (AMD EPYC).", "Together these used 3.2 vCPU-hours.", "These runs were for 3 cuts of its faces together."]}}